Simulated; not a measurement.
{"formula": "Cu2HgSnTe3Se", "space_group": "Cm", "property": "phonon spectrum", "method": {"name": "harmonic phonons by finite displacements in r²SCAN+rVV10", "program": "The DFT code for the forces and phonopy 4.13 for the dynamical matrices, with our own scripts for the force constants, their interpolation and the sums", "known_error": "In our tests on crystals that r²SCAN makes metals without moments, the entropy at 298 K was typically 2% from the measured one and at worst 13% too low (13 crystals), the highest optical frequency at Γ, without any longitudinal shift, typically 4% and at worst 14% (14), and the zone's boundary wasn't tested. Those tests had phonopy's usual interpolation, and not this one, which hasn't been tested against measurement. It's least sure for the softest sound waves, which it can make too stiff or too soft, and so for the displacements, above all in layers, chains or molecules."}, "notes": ["The force constants are from frozen waves at 6 distinct wavevectors, on a superlattice that is at least 12 Å across.", "The electrons are smeared by 0.15 eV, which weakens any anomaly that comes from the Fermi surface.", "The sums over the modes are given whether or not the crystal survives to each temperature, and leave out anharmonicity, thermal expansion and the electrons' part.", "The k-points can move a metal's low modes far: in our tests a denser mesh raised one by half in one metal, and made a large imaginary one real in another.", "An instability that the Fermi surface causes between the calculated wavevectors could be missed, as could a weak one to a uniform strain.", "The Debye temperature is that of a Debye spectrum with the same mean frequency, and can lie far from the usual one, which rests on the sound waves.", "Wavevectors q are in the reciprocal axes of the conventional cell. After ≡ comes the shortest equivalent one.", "The values leave out spin–orbit coupling.", "The remaining notes are on the crystal's structure and ground state.", "r²SCAN+rVV10 puts Cu's and Ag's filled d levels too high, so such a compound's gap is typically 0.6 to 1.1 eV too narrow, and can close."], "caution": "Some of these results are doubtful; see the notes after them.", "values": {"has_imaginary_modes": false, "highest_frequency_cm-1": 212, "optical_frequencies_at_gamma_cm-1": [33, 35, 48, 61, 63, 64, 116, 116, 130, 136, 141, 145, 146, 156, 159, 165, 173, 179, 184, 186, 209], "frequencies_at_zone_boundary_cm-1": {"q = (0, 0, 1/2)": [25, 28, 34, 39, 41, 52, 54, 57, 80, 95, 118, 119, 143, 146, 150, 151, 156, 158, 167, 174, 178, 186, 189, 212], "q = (1, 0, 0) ≡ (0, 1, 0)": [28, 30, 31, 35, 39, 44, 57, 61, 100, 104, 112, 127, 129, 136, 149, 155, 158, 159, 167, 174, 177, 185, 187, 211], "q = (1, 0, 1/2)": [28, 30, 31, 34, 41, 42, 53, 62, 97, 107, 112, 122, 134, 136, 150, 154, 155, 159, 171, 174, 179, 184, 188, 211], "q = (1/2, 1/2, 1/2)": [32, 34, 38, 46, 54, 58, 62, 64, 90, 94, 112, 119, 132, 137, 140, 146, 152, 169, 172, 174, 183, 184, 191, 209], "q = (1/2, 1/2, 0)": [33, 35, 37, 45, 55, 58, 63, 65, 88, 93, 116, 117, 133, 138, 141, 145, 152, 167, 172, 175, 184, 186, 190, 208]}, "dispersion_cm-1": {"(ζ, 0, 0)": {"ζ = 0": [0, 0, 0, 33, 35, 48, 61, 63, 64, 116, 116, 130, 136, 141, 145, 146, 156, 159, 165, 173, 179, 184, 186, 209], "ζ = 1/4*": [17, 20, 33, 36, 43, 49, 56, 64, 65, 113, 116, 126, 137, 140, 144, 146, 153, 165, 167, 174, 179, 185, 186, 208], "ζ = 1/2*": [26, 30, 36, 38, 51, 51, 62, 63, 78, 108, 115, 119, 135, 140, 143, 147, 154, 166, 172, 174, 179, 187, 187, 208], "ζ = 3/4*": [28, 32, 35, 38, 45, 49, 56, 58, 99, 103, 113, 122, 131, 138, 146, 152, 155, 164, 170, 174, 178, 187, 188, 210], "ζ = 1": [28, 30, 31, 35, 39, 44, 57, 61, 100, 104, 112, 127, 129, 136, 149, 155, 158, 159, 167, 174, 177, 185, 187, 211]}, "(0, ζ, 0)": {"ζ = 0": [0, 0, 0, 33, 35, 48, 61, 63, 64, 116, 116, 130, 136, 141, 145, 146, 156, 159, 165, 173, 179, 184, 186, 209], "ζ = 1/4*": [14, 18, 30, 33, 42, 49, 57, 63, 68, 112, 117, 127, 135, 139, 144, 147, 157, 158, 168, 174, 181, 184, 187, 208], "ζ = 1/2*": [25, 31, 34, 37, 50, 52, 60, 65, 73, 105, 118, 123, 133, 139, 142, 150, 157, 159, 170, 174, 182, 183, 188, 208], "ζ = 3/4*": [30, 33, 34, 36, 46, 49, 54, 62, 91, 103, 115, 124, 132, 137, 146, 153, 158, 159, 169, 174, 179, 185, 188, 209], "ζ = 1": [28, 30, 31, 35, 39, 44, 57, 61, 100, 104, 112, 127, 129, 136, 149, 155, 158, 159, 167, 174, 177, 185, 187, 211]}, "(0, 0, ζ)": {"ζ = 0": [0, 0, 0, 33, 35, 48, 61, 63, 64, 116, 116, 130, 136, 141, 145, 146, 156, 159, 165, 173, 179, 184, 186, 209], "ζ = 1/8*": [12, 12, 23, 34, 36, 47, 60, 62, 63, 116, 116, 127, 136, 142, 143, 149, 157, 158, 166, 173, 179, 184, 186, 209], "ζ = 1/4*": [20, 22, 35, 37, 39, 50, 57, 59, 61, 116, 117, 119, 138, 144, 145, 151, 157, 158, 167, 174, 179, 185, 188, 210], "ζ = 3/8*": [24, 27, 36, 39, 40, 53, 56, 58, 69, 105, 117, 118, 141, 145, 148, 151, 157, 158, 167, 174, 179, 185, 189, 212], "ζ = 1/2": [25, 28, 34, 39, 41, 52, 54, 57, 80, 95, 118, 119, 143, 146, 150, 151, 156, 158, 167, 174, 178, 186, 189, 212]}}, "density_of_states": {"bin_width_cm-1": 20, "percent_of_modes": [0, 14, 14, 6, 3, 10, 9, 14, 14, 11, 4]}, "mean_frequency_cm-1": 115, "mean_frequency_by_element_cm-1": {"Cu": 122, "Hg": 60, "Sn": 129, "Te": 114, "Se": 147}, "debye_temperature_of_the_mean_frequency_K": 221, "widest_gap_cm-1": 17, "branch_groups": [{"branches": 23, "range_cm-1": [0, 191], "kinetic_energy_percent": {"Te": 39, "Cu": 26, "Hg": 13, "Sn": 11, "Se": 11}}, {"branches": 1, "range_cm-1": [208, 212], "kinetic_energy_percent": {"Se": 51, "Sn": 42}}], "zero_point_energy_meV_per_atom": 21.5, "vibrational_free_energy_meV_per_atom": {"50 K": 20, "100 K": 12, "200 K": -17, "298 K": -57, "600 K": -225, "1000 K": -508}, "vibrational_entropy_J_per_K_mol_atoms": {"50 K": 8.8, "100 K": 19.8, "200 K": 34.8, "298 K": 44.2, "600 K": 61.4, "1000 K": 74.1}, "isochoric_heat_capacity_J_per_K_mol_atoms": {"50 K": 11.8, "100 K": 19.4, "200 K": 23.3, "298 K": 24.2, "600 K": 24.7, "1000 K": 24.9}, "isochoric_specific_heat_at_298_K_J_per_g_K": 0.213, "mean_on_site_force_constant_N_per_m": {"Cu": 65, "Hg": 63, "Sn": 146, "Te": 118, "Se": 115}, "rms_displacement_along_one_axis_at_298_K_Å": {"Cu": 0.141, "Hg": 0.157, "Sn": 0.112, "Te": 0.116, "Se": 0.116}, "rms_displacement_along_one_axis_at_0_K_Å": {"Cu": 0.054, "Hg": 0.045, "Sn": 0.04, "Te": 0.04, "Se": 0.045}, "rms_displacement_by_axis_at_298_K_Å": {"Cu": {"a": 0.137, "b": 0.14, "c": 0.143}, "Hg": {"a": 0.166, "b": 0.156, "c": 0.15}, "Sn": {"a": 0.115, "b": 0.115, "c": 0.109}, "Te": {"a": 0.118, "b": 0.116, "c": 0.117}, "Se": {"a": 0.115, "b": 0.118, "c": 0.109}}}, "structure": {"cell": {"a": 8.655, "b": 8.669, "c": 7.407, "beta": 125.39}, "sites": [["Cu", "4b", 0, 0.2369, 0], ["Hg", "2a", 0.4895, 0, 0.4827], ["Sn", "2a", 0.0054, 0, 0.4811], ["Te", "2a", 0.6091, 0, 0.2001], ["Te", "4b", 0.1389, 0.2472, 0.775], ["Se", "2a", 0.1045, 0, 0.2092]], "relaxed_in": "r²SCAN+rVV10", "starting_structure": "a calculated one from the Open Quantum Materials Database"}, "ground_state": {"method": "r²SCAN+rVV10", "program": "dft", "energy_above_hull_meV_per_atom": 16, "magnetic_order": "none"}, "notes_on_the_results": {"notes": ["For the interpolation, each force constant is shared among its pair's periodic images, with weights that fall as the seventh power of their distance, and the shares are then adjusted to meet Born and Huang's conditions of rotational invariance and zero stress. That leaves the modes at the superlattice's own wavevectors as they were calculated.", "The zone's boundary is listed only where a wave doubles the cell. The softest mode there has 59% of its kinetic energy on Hg and 21% on Te, and moves the atoms mostly along a. Hg moves furthest.", "It's calculated as a metal, without LO–TO splitting, so if the real crystal has a gap, the top of each band of modes may be too low.", "The dispersion's lines are in the reciprocal axes of the conventional cell, and run from Γ up to the wave that doubles the primitive cell. A point with * is interpolated, which is least sure for the lowest branches, and can make a real mode imaginary, or an imaginary one real."]}, "run_times": {"this_property": ["r²SCAN+rVV10 single point, 121 runs: from 23 s (8 atoms, 480 k-points) to 2.1 min (16 atoms, 240 k-points) on 16 vCPUs (AMD EPYC), summing to 2.4 h.", "phonopy, phonon spectrum and thermal properties from given force constants (8 atoms): 1 s on 4 vCPUs (AMD EPYC).", "phonopy, phonon spectrum and thermal properties from given force constants (8 atoms): 1 s on 1 vCPU (Intel Xeon).", "phonopy, phonon density of states from given force constants (8 atoms): 1 s on 1 vCPU (Intel Xeon).", "phonopy, phonon dispersion from given force constants (8 atoms): 1 s on 1 vCPU (Intel Xeon).", "Together these used 39 vCPU-hours."]}}